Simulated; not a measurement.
{"formula": "Tl6MgBr8", "space_group": "Fm-3m", "property": "band gap", "method": {"name": "HSE06, without phonons or spin–orbit coupling, but for the values that name the coupling", "program": "dft", "known_error": "In our tests on ten halides of Tl or Pb, HSE06 without spin–orbit coupling missed the measured gap by 0.3 eV on average, either way."}, "notes": ["The change that spin–orbit coupling makes to the gap is from HSE06 made self-consistent with it.", "In our tests on five halides of Tl or Pb, HSE06's gap with the coupling was 0.4 to 1.0 eV narrower than the measured one."], "values": {"band_gap_eV": 3.01, "gap_type": "direct", "valence_top_at": "Γ", "conduction_bottom_at": "Γ", "least_direct_gap_eV": 3.01, "band_gap_with_spin_orbit_eV": 2.75, "least_direct_gap_with_spin_orbit_eV": 2.75}, "structure": {"cell": {"a": 13.055}, "sites": [["Tl", "24d", 0, 0.25, 0.25], ["Mg", "4a", 0, 0, 0], ["Br", "8c", 0.25, 0.25, 0.25], ["Br", "24e", 0.2083, 0, 0]], "relaxed_in": "r²SCAN+rVV10", "starting_structure": "a calculated one, made by putting other elements into a structure from the Materials Project or the Crystallography Open Database and relaxing it with the learned potential PET-OMat"}, "ground_state": {"method": "r²SCAN+rVV10", "program": "dft", "energy_above_hull_meV_per_atom": 56, "band_gap_eV": 2.6, "band_gap_with_spin_orbit_eV": 2.34, "magnetic_order": "none"}, "run_times": {"this_property": ["HSE06 single point with band energies (15 atoms, 16 k-points, bands at 2 k-points): 10 s on 16 vCPUs (AMD EPYC).", "HSE06 single point (15 atoms, 2×2×2 k-mesh): 10 s on 16 vCPUs (Intel Xeon).", "HSE06+SOC single point (15 atoms, 2×2×2 k-mesh): 44 s on 16 vCPUs (Intel Xeon).", "Together these used 17 vCPU-minutes."]}}